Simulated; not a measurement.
{"defect": "a vacancy of O", "place": "0.5 Å into the amorphous Al₂O₃ from interface 2, the lower (001) face of Si under Al₂O₃", "stack": "Al₂O₃ on Si(001)", "series": ["the O vacancy in a stack of Al₂O₃ on Si(001), by its depth at interface 2, the lower (001) face of Si under Al₂O₃"], "model": "The clean cell has 255 atoms and is 10.9 × 10.9 Å in the plane. It repeats 17 Å of Si and 15 Å of amorphous Al₂O₃, with no vacuum. The cell is a periodic stack of 17 Å of Si(001), at its own r²SCAN lattice in the plane, and 15 Å of amorphous Al₂O₃, of about 3.2 g/cm³. The channel's two faces have 24 Si–O and 4 Si–H bonds, and 2 Si–Si between their own atoms. The film has just enough oxygen to close every shell. The learned potentials NEP89 and PET-MAD melted the film and cooled it over about 110 ps, with restraints that kept the faces' chosen bonds, the layers and a small dipole, and kept it from crystallising. It was chosen from several such quenches for a clean gap and a weak field in the channel, in r²SCAN. r²SCAN made and undid 12 defects in it, to let it settle, and relaxed its atoms and its period. A real interface has many local structures, and this is only one model. The disorder of so small a cell leaves a built-in field of about 0.7 V/nm in the film, in HSE06, which shifts its levels with depth.", "method": "Plane-wave PAW DFT in our DFT code, with waves that fade out about a cutoff of 510 eV and end at 561, the one k-point (¼, ¼, ¼) and 0.01 eV of Gaussian smearing. The meta-GGA r²SCAN and the screened hybrid HSE06 each relaxed all the atoms, at a fixed lattice. The learned potential PET-MAD, which knows no charge, relaxed 48 starts near this site and proposed 15 forms. Rough neutral single points, and then the relaxed states' orbitals, suggested which charges could be stable with the Fermi level between about -1.6 and 2.1 eV on HSE06's scale below. No charge past ±4 was tried, nor past ±2 in a cell that differs from the clean one only by an O atom or an added H. r²SCAN relaxed the likeliest forms, and some that were built by rule, with the charge +2, +1 or 0. In each charge that it held, it also relaxed any new form among the lowest two that another learned potential found from those forms and 32 or more distortions. That search had two rounds, whose starts and forms are counted together, repeats included. The second had more and other distortions, and handed up to twice as many forms to r²SCAN. In the end each charge's Gaussian was moved across the layers from the defect's centre, by its fitted dipole over that charge and by 4 Å at most. The dipole was fitted again there, and that correction is the one used unless it gave a lower energy. The forms were then ranked again. HSE06 relaxed the lowest of them and further starts, with the charge +2, +1 or 0. Each charge's lowest state was then solved again, in every functional, with a free spin and a search for lower electronic states. A charge counts only if it stays at the defect. Its periodic images are removed by this study's own solution of Komsa and Pasquarello's model, with a Gaussian charge and a fitted dipole between layers of calculated permittivity, lined up at the far atoms. As a check, HSE06 relaxed each state again in a cell of twice the area, without that search. A layer's band edges are calculated apart, in the same functional on a k-mesh, and lined up by the potential at its inner atoms. They are the bulk material's, and lack a thin layer's confinement, though a monolayer's are those of the lone sheet. A crystal's have r²SCAN's shift from spin–orbit coupling, which nothing else has, and a glass's lie in the tails of its bands. No energy has vibrations or temperature.", "known_errors": "Against 10 measured levels of dangling bonds at Si and SiC under SiO₂, HSE06 was 0.58 eV off on average (28% of the gap). That failed our check, as it did no better between like cases than predicting no change. On Si its +1/0 levels were on average 0.31 eV too low (28%), and its 0/−1 levels 0.13 eV too high (12%). On SiC those of a C adatom over a second-layer C, which may not be the measured centre, were 2.01 eV too high (62%). Against 46 measured levels of main-group defects in bulk crystals, placed in the middle of such stacks' channels, HSE06 gave a value for 43, and was 0.13 eV off on average (7% of the gap). That missed our marks, but beat predicting no change between like cases. Against 24 measured levels of transition metals placed likewise, HSE06 was 0.18 eV off on average (13% of the gap). That passed our check. Against 9 measured levels in insulators, which are less surely assigned, HSE06 gave a value for 7, and was 0.54 eV off on average (8% of the insulator's calculated gap), mostly too low. That missed our marks, but beat predicting no change between like cases. Against 36 measured valence offsets at insulators, HSE06 was 0.73 eV off on average (36% of their size), mostly too low. That missed our marks, but beat predicting no change between like cases. HSE06's isotropic hyperfine couplings were a median of 22% from 9 measured ones. That missed our marks, but beat predicting no change between like cases. This stack's HSE06 barrier for holes from Si into amorphous Al₂O₃, as a mean over its interfaces, is 0.44 eV (14%) under the median of 4 laboratories' measurements, which span 0.8 eV. This stack's HSE06 barrier for electrons from the valence edge of Si into amorphous Al₂O₃, as a mean over its interfaces, is 0.74 eV (22%) under the median of 2 laboratories' measurements. A 4×4 k-mesh moved r²SCAN's formation energies of seven defects by up to 0.03 eV (about 1%) in a stack on Si that is 12 Å wide, and a Si vacancy's by 0.18 eV (about 5%) in one of 11 Å. The search for forms had one round unless the method says two, and it can miss a lower one, above all in a glass. After one round, a harder search put some charge over 0.1 eV lower in r²SCAN in 18 of 70 random defects, by 0.55 eV on average (19% of those formation energies) and up to 1.3. After two, a third round did so in 8 of 50 others, by 0.47 eV on average (23% of those formation energies) and up to 1.0. A state with fewer than two unpaired electrons had our DFT code's light search for lower electronic states, and its standard one lowered none of 180 such states. In 139 defects, VASP's r²SCAN levels on the same structures differed by 0.02 eV on average (0.8% of the first layer's HSE06 gap).", "notes": ["In HSE06 these atoms have left their sites in the clean stack, by up to 2.5 Å: in charge +2 and +1, Al163. The energies and levels of such a charge include that rearrangement.", "No vacancy was annealed. An ionic glass can close up around an ionised one, so charge +2 may reach lower forms, which would raise its levels. In two bulk cells of amorphous IGZO, anneals gained 0.5 to 0.9 eV, though much of that may have been the glass's own ageing.", "The defect may have further levels in its own layer's wider gap, since a charge whose orbital lies in the bands of Si can't be kept on it here.", "At a level outside the gap of Si, one of the two charges would in time give its carrier to those bands. It stays at the defect here, since this thin cell's gap is wider or its own atoms hold it."], "conventions": "Edges, levels and orbitals count from each functional's own valence edge of Si, where that layer comes nearest to the defect. A formation energy has the Fermi level there, and exchanges atoms with O₂ molecules. Atoms keep their numbers in the clean stack. The near atoms' places count from the defect's centre, with z across the layers. Each is at its periodic image nearest that, so a bond may cross the cell's edge. An IAO charge is an atom's charge in our DFT code's intrinsic atomic orbitals. A distortion includes any shift of whole layers against each other, which so small a cell can exaggerate.", "the_site_in_the_clean_stack_in_HSE06": {"atoms": [{"atom": "O122", "bonds_angstrom": ["Si 1.608", "Al 1.688"], "bond_angles_degrees": [144.6], "iao_charge": -0.93}], "distances_between_its_neighbours_angstrom": [3.14]}, "band_edges_eV": {"HSE06": {"Si": {"valence": 0.0, "conduction": 1.13}, "amorphous Al₂O₃": {"valence": -3.39, "conduction": 2.05}}, "HISS": {"Si": {"valence": 0.0, "conduction": 1.41}, "amorphous Al₂O₃": {"valence": -3.84, "conduction": 2.67}}, "TASK": {"Si": {"valence": 0.0, "conduction": 1.0}, "amorphous Al₂O₃": {"valence": -3.07, "conduction": 3.05}}, "r²SCAN": {"Si": {"valence": 0.0, "conduction": 0.76}, "amorphous Al₂O₃": {"valence": -2.79, "conduction": 1.59}}, "G₀W₀ from HSE06, in the bulk crystal, on HSE06's scale, with no like correction to the defect's levels": {"known_error": "G₀W₀'s edges aren't shown to be better than the hybrids'. It has no vertex terms or vibrations, its gap of Si is 1.41 eV, or 26% over the 1.12 measured at room temperature, and a start from r²SCAN made seven crystals' gaps 6 to 15% narrower.", "Si": {"valence": -0.55, "conduction": 0.86}}}, "lowest held charges as the Fermi level rises through the gap of Si": {"HSE06": ["0"], "HISS": ["0"], "TASK": ["0"], "r²SCAN": ["0"]}, "charge_transition_levels": [{"charges": "+2/+1", "eV": {"HSE06": 0.52, "HISS": 0.66, "TASK": 0.06, "r²SCAN": 0.27}, "against Si": {"in the gap": ["HSE06", "HISS", "TASK", "r²SCAN"]}, "in_HSE06": {"both_charges_can_be_the_lowest": false, "mass_weighted_distortion_angstrom_root_u": 5.6, "that without the shift of the whole Si against the rest": 4.1, "note": "The two charges differ in their bonds, so the distortion and any relaxation energy include that rebonding, which may have a barrier.", "from the edges of Si, eV": {"over_valence": 0.52, "under_conduction": 0.6}, "from the edges of amorphous Al₂O₃, eV": {"over_valence": 3.91, "under_conduction": 1.53}, "at the fixed atoms of charge +2": {"relaxation_energy_eV": 0.51}, "at the fixed atoms of charge +1": {"relaxation_energy_eV": 0.68}, "eV in a cell of twice the area": 0.33}}, {"charges": "+2/0", "eV": {"HSE06": -0.42, "HISS": -0.21, "TASK": -0.86, "r²SCAN": -0.63}, "against Si": {"under the valence edge": ["HSE06", "HISS", "TASK", "r²SCAN"]}, "in_HSE06": {"both_charges_can_be_the_lowest": true, "mass_weighted_distortion_angstrom_root_u": 19.5, "note": "The two charges differ in their bonds, so the distortion and any relaxation energy include that rebonding, which may have a barrier.", "from the edges of Si, eV": {"over_valence": -0.42, "under_conduction": 1.54}, "from the edges of amorphous Al₂O₃, eV": {"over_valence": 2.97, "under_conduction": 2.47}, "eV in a cell of twice the area": -0.46}}, {"charges": "+1/0", "eV": {"HSE06": -1.36, "HISS": -1.08, "TASK": -1.78, "r²SCAN": -1.54}, "against Si": {"under the valence edge": ["HSE06", "HISS", "TASK", "r²SCAN"]}, "in_HSE06": {"both_charges_can_be_the_lowest": false, "mass_weighted_distortion_angstrom_root_u": 18.6, "note": "The two charges differ in their bonds, so the distortion and any relaxation energy include that rebonding, which may have a barrier.", "from the edges of Si, eV": {"over_valence": -1.36, "under_conduction": 2.48}, "from the edges of amorphous Al₂O₃, eV": {"over_valence": 2.03, "under_conduction": 3.41}, "eV in a cell of twice the area": -1.24}}], "U = E(q+1) + E(q−1) − 2E(q), in eV, by q": {"+1": {"HSE06": -1.88, "HISS": -1.74, "TASK": -1.84, "r²SCAN": -1.8}}, "charge_states": [{"charge": "+2", "formation_energy_eV": {"HSE06": 5.65, "HISS": 5.6, "r²SCAN": 6.28}, "in_HSE06": {"net_spin_moment_mu_B": 0, "atoms": [{"atom": "Si4", "bonds_angstrom": {"O118": 1.605, "Si11": 2.279, "Si12": 2.283}, "bond_angles_degrees": [110.7, 112.3, 132.2], "iao_charge": 0.82, "iao_charge_in_the_clean_stack": 1.09}, {"atom": "Al163", "bonds_angstrom": {"O203": 1.695, "O176": 1.763, "O135": 1.826, "O190": 1.9}, "bond_angles_degrees": [85.9, 103.5, 103.7, 112.1, 114.9, 128.1], "iao_charge": 1.37, "iao_charge_in_the_clean_stack": 1.36}, {"atom": "O117", "bonds_angstrom": {"Si6": 1.654, "Si1": 1.66}, "bond_angles_degrees": [147.9], "iao_charge": -0.89, "iao_charge_in_the_clean_stack": -0.84}, {"atom": "Al182", "bonds_angstrom": {"O119": 1.746, "O142": 1.805, "O147": 1.814, "O207": 1.851}, "bond_angles_degrees": [86.6, 96.3, 101.2, 105.3, 108.4, 147.7], "iao_charge": 1.36, "iao_charge_in_the_clean_stack": 1.35}, {"atom": "O119", "bonds_angstrom": {"Si1": 1.632, "Al182": 1.746}, "bond_angles_degrees": [113.0], "iao_charge": -0.91, "iao_charge_in_the_clean_stack": -0.87}, {"atom": "Al132", "bonds_angstrom": {"O164": 1.747, "O236": 1.792, "O178": 1.826, "O201": 1.913, "O186": 2.213}, "iao_charge": 1.33, "iao_charge_in_the_clean_stack": 1.29}, {"atom": "O198", "bonds_angstrom": {"Al162": 1.853, "Al151": 1.874, "Al250": 1.93}, "bond_angles_degrees": [91.8, 103.2, 133.4], "iao_charge": -0.88, "iao_charge_in_the_clean_stack": -0.9}], "distances_across_the_defect_angstrom": {"Si4–Al163": 5.03}, "new_bonds_angstrom": {"O135–Al163": 1.83, "Al151–O198": 1.87, "Al163–O190": 1.9}, "broken_bonds_angstrom": {"O117–Al182": 2.53, "O119–Al163": 4.08, "Al132–O198": 2.9}, "largest_move_of_a_host_atom_angstrom": {"within 5 Å": 2.5, "beyond": 0.96}, "localised_orbitals": [{"eV": 1.04, "spin": "both", "filling": 0.0, "share_on_the_near_atoms": 0.59, "largest_shares": {"Si4": 0.38}}], "included_correction_for_periodic_images_eV": 0.17, "near_atoms_angstrom": {"Si4": [0.39, -1.35, 1.62], "O118": [1.33, -2.29, 0.72], "O203": [-1.01, -0.95, -2.43], "Si12": [1.56, 0.46, 2.38], "O119": [-2.12, 2.12, -0.44], "Al163": [0.1, 0.08, -3.19], "O123": [3.0, 1.14, -0.64], "O176": [-0.55, 1.69, -2.88], "Si5": [3.36, 1.07, 0.94], "Si1": [-2.84, 2.13, 1.03], "O135": [1.92, -0.03, -3.2], "Si11": [-1.41, -2.47, 2.45], "Al145": [0.33, 3.1, -2.46], "Al160": [2.96, 1.26, -2.35], "H120": [0.61, 3.99, 0.16], "Si18": [0.11, 1.75, 3.73], "Al182": [-2.45, 3.55, -1.38], "O147": [-0.83, 4.26, -1.76], "Al151": [-2.03, 1.74, -4.0], "O190": [-0.62, 0.28, -4.94], "O117": [-4.02, 3.22, 0.59], "O207": [-2.86, 3.03, -3.11], "O198": [-1.39, 2.79, -5.41], "O142": [-3.53, 4.97, -1.66], "Al250": [-0.24, 1.59, -6.37], "Si6": [-5.27, 4.19, 1.06], "Al162": [-0.15, 4.16, -5.51], "O201": [-2.77, 1.25, -7.29], "O178": [-0.55, 2.4, -7.98], "Al132": [-2.3, 2.89, -8.16], "O236": [-3.38, 4.31, -8.02], "O164": [-2.91, 2.08, -9.59], "O186": [-1.14, 4.41, -9.27]}}, "change of HSE06's formation energy in a cell of twice the area, eV": 0.08, "higher_forms_without_the_electronic_search": {"r²SCAN": [{"eV_higher": 0.51, "net_spin_moment_mu_B": 0, "new_bonds_angstrom": {"Al151–O198": 1.83, "Al163–O223": 1.98}, "broken_bonds_angstrom": {"Al132–O198": 2.78}}]}}, {"charge": "+1", "formation_energy_eV": {"HSE06": 6.17, "HISS": 6.27, "r²SCAN": 6.55}, "in_HSE06": {"net_spin_moment_mu_B": 1, "atoms": [{"atom": "Si4", "bonds_angstrom": {"O118": 1.651, "Si11": 2.33, "Si12": 2.332}, "bond_angles_degrees": [104.8, 105.7, 115.8], "iao_charge": 0.53, "iao_charge_in_the_clean_stack": 1.09}, {"atom": "Al163", "bonds_angstrom": {"O203": 1.692, "O176": 1.757, "O135": 1.826, "O190": 1.888}, "bond_angles_degrees": [87.3, 103.5, 104.3, 110.8, 116.1, 127.1], "iao_charge": 1.36, "iao_charge_in_the_clean_stack": 1.36}, {"atom": "O119", "bonds_angstrom": {"Si1": 1.629, "Al182": 1.784}, "bond_angles_degrees": [102.7], "iao_charge": -0.92, "iao_charge_in_the_clean_stack": -0.87}, {"atom": "Al132", "bonds_angstrom": {"O164": 1.748, "O236": 1.785, "O178": 1.811, "O201": 1.882}, "bond_angles_degrees": [84.9, 89.9, 103.0, 106.3, 122.3, 138.1], "iao_charge": 1.33, "iao_charge_in_the_clean_stack": 1.29}, {"atom": "O198", "bonds_angstrom": {"Al162": 1.869, "Al151": 1.881, "Al250": 1.947}, "bond_angles_degrees": [91.7, 105.1, 132.2], "iao_charge": -0.88, "iao_charge_in_the_clean_stack": -0.9}, {"atom": "Al151", "bonds_angstrom": {"O207": 1.763, "O176": 1.83, "O198": 1.881, "O223": 1.884}, "bond_angles_degrees": [98.3, 99.6, 99.7, 100.7, 114.4, 137.0], "iao_charge": 1.37, "iao_charge_in_the_clean_stack": 1.38}, {"atom": "O190", "bonds_angstrom": {"Al244": 1.794, "Al163": 1.888, "Al250": 1.943}, "bond_angles_degrees": [99.7, 118.8, 131.4], "iao_charge": -0.88, "iao_charge_in_the_clean_stack": -0.88}], "distances_across_the_defect_angstrom": {"Si4–Al163": 4.53}, "new_bonds_angstrom": {"O135–Al163": 1.83, "Al151–O198": 1.88, "Al163–O190": 1.89}, "broken_bonds_angstrom": {"O119–Al163": 3.95, "Al132–O198": 2.88, "Al151–O190": 2.39}, "largest_move_of_a_host_atom_angstrom": {"within 5 Å": 2.48, "beyond": 0.99}, "hirshfeld_spins": {"Si4": 0.57}, "hyperfine_couplings_MHz": [{"atom": "Si4", "isotope": "Si-29", "isotropic": -422.5, "principal_values": [-553.7, -358.4, -355.5]}, {"atom": "Si12", "isotope": "Si-29", "isotropic": -38.7, "principal_values": [-53.5, -32.6, -29.9]}, {"atom": "Si11", "isotope": "Si-29", "isotropic": -35.5, "principal_values": [-48.7, -29.9, -27.8]}, {"atom": "O118", "isotope": "O-17", "isotropic": -29.0, "principal_values": [-43.1, -22.3, -21.7]}], "localised_orbitals": [{"eV": -0.11, "spin": "up", "filling": 1.0, "share_on_the_near_atoms": 0.62, "largest_shares": {"Si4": 0.38, "Si12": 0.07, "Si11": 0.07}}, {"eV": 1.52, "spin": "down", "filling": 0.0, "share_on_the_near_atoms": 0.4, "largest_shares": {"Si4": 0.21, "Si12": 0.05, "Si11": 0.04, "Si23": 0.03}}], "included_correction_for_periodic_images_eV": 0.01, "near_atoms_angstrom": {"Si4": [0.29, -1.17, 1.14], "O118": [1.38, -2.27, 0.55], "O203": [-1.05, -0.97, -2.46], "Si12": [1.58, 0.35, 2.35], "O119": [-2.03, 2.04, -0.47], "Al163": [0.05, 0.09, -3.2], "O123": [3.02, 1.13, -0.63], "O176": [-0.61, 1.69, -2.9], "Si1": [-2.73, 2.09, 1.0], "Si11": [-1.24, -2.41, 2.38], "Si5": [3.37, 1.07, 0.96], "O135": [1.87, -0.04, -3.2], "Al145": [0.23, 3.09, -2.38], "Al160": [2.92, 1.25, -2.33], "Si18": [0.19, 1.73, 3.68], "H120": [0.66, 4.05, 0.1], "Al182": [-2.61, 3.54, -1.23], "Al151": [-2.12, 1.78, -3.93], "O223": [-3.31, 0.34, -3.69], "O190": [-0.61, 0.25, -4.96], "O207": [-2.98, 3.02, -3.02], "Al244": [-0.64, -1.48, -5.43], "O198": [-1.46, 2.79, -5.37], "Al250": [-0.28, 1.58, -6.34], "Al162": [-0.21, 4.18, -5.46], "O201": [-2.82, 1.23, -7.26], "O178": [-0.61, 2.44, -7.95], "Al132": [-2.37, 2.85, -8.1], "O236": [-3.41, 4.3, -7.99], "O164": [-2.94, 2.07, -9.56]}}, "change of HSE06's formation energy in a cell of twice the area, eV": -0.11}, {"charge": "0", "formation_energy_eV": {"HSE06": 4.81, "HISS": 5.19, "r²SCAN": 5.01}, "in_HSE06": {"net_spin_moment_mu_B": 0, "atoms": [{"atom": "Si4", "bonds_angstrom": {"O118": 1.666, "Si12": 2.349, "Si11": 2.38, "Al163": 2.567}, "bond_angles_degrees": [100.9, 102.5, 111.0, 111.5, 113.2, 116.8], "iao_charge": 0.46, "iao_charge_in_the_clean_stack": 1.09}, {"atom": "Al163", "bonds_angstrom": {"O203": 1.724, "O176": 1.796, "O119": 1.868, "Si4": 2.567}, "bond_angles_degrees": [86.1, 87.2, 105.4, 113.9, 118.2, 139.0], "iao_charge": 1.04, "iao_charge_in_the_clean_stack": 1.36}], "distances_across_the_defect_angstrom": {"Si4–Al163": 2.57}, "new_bonds_angstrom": {"Si4–Al163": 2.57, "Al151–O203": 1.99}, "largest_move_of_a_host_atom_angstrom": {"within 5 Å": 0.66, "beyond": 0.22}, "included_correction_for_periodic_images_eV": -0.01, "near_atoms_angstrom": {"Al163": [-0.94, 0.33, -0.94], "Si4": [0.24, -1.0, 0.91], "O118": [1.33, -2.16, 0.43], "O119": [-2.03, 1.71, -0.31], "O176": [-0.52, 1.41, -2.31], "Si12": [1.55, 0.4, 2.27], "O203": [-1.91, -0.54, -2.08], "O123": [3.04, 1.3, -0.68], "Si11": [-1.26, -2.3, 2.23], "Si1": [-2.75, 2.04, 1.16], "Si5": [3.36, 1.15, 0.9], "O135": [2.1, -0.21, -3.1], "Al145": [0.23, 2.92, -2.49], "Al160": [2.87, 1.15, -2.41], "Al151": [-2.04, 0.98, -3.36], "Si18": [0.21, 1.76, 3.65], "H120": [0.73, 4.08, 0.15]}}, "change of HSE06's formation energy in a cell of twice the area, eV": 0.01, "higher_forms_without_the_electronic_search": {"HSE06": [{"eV_higher": 0.13, "net_spin_moment_mu_B": 0, "new_bonds_angstrom": {"Si4–Al163": 2.56}}], "r²SCAN": [{"eV_higher": 0.1, "net_spin_moment_mu_B": 0, "new_bonds_angstrom": {"Si4–Al163": 2.56}}, {"eV_higher": 0.36, "net_spin_moment_mu_B": 0, "new_bonds_angstrom": {"Si4–Al163": 2.61, "O135–Al163": 1.96, "Al151–O203": 1.99, "O201–Al250": 2.16}, "broken_bonds_angstrom": {"O119–Al163": 3.32, "Al132–O201": 2.48}}]}}], "to_add_to_HSE06's_formation_energies_eV": {"with O from amorphous Al₂O₃ that is in equilibrium with the element Al": -5.0}, "agreement_of_the_functionals": {"formation_energies_of_one_sign": "3 of 3"}, "run_times": ["r²SCAN relaxation in our DFT code, 20 runs (254 to 255 atoms): 63 to 1,476 s each on 16 vCPUs (AMD EPYC, AMD EPYC 9755, Intel Xeon, Intel Xeon 6975P-C).", "search of the defect's forms with the learned potential PET-MAD, 2 runs (254 atoms): 373 to 486 s each on 16 vCPUs (AMD EPYC).", "r²SCAN single point with a search for lower states in our DFT code, 4 runs (254 to 255 atoms): 123 to 414 s each on 16 vCPUs (AMD EPYC, Intel Xeon).", "r²SCAN rough single points on the proposed forms in our DFT code, 4 runs (254 atoms): 66 to 100 s each on 16 vCPUs (AMD EPYC, Intel Xeon).", "relaxations with a learned potential, and not DFT, 5 runs (254 atoms): 4 to 10 s each on one shared H100.", "HSE06 relaxation in our DFT code, 5 runs (254 to 255 atoms): 289 to 1,637 s each on 16 vCPUs (AMD EPYC, Intel Xeon).", "HSE06 single point with a search for lower states in our DFT code, 6 runs (254 to 255 atoms): 433 to 1,818 s each on 32 vCPUs (AMD EPYC, Intel Xeon).", "HISS single point with a search for lower states in our DFT code, 4 runs (254 to 255 atoms): 512 to 1,052 s each on 32 vCPUs (AMD EPYC, Intel Xeon).", "TASK single point with a search for lower states in our DFT code, 4 runs (254 to 255 atoms): 87 to 329 s each on 16 vCPUs (AMD EPYC, Intel Xeon).", "HSE06 relaxation in our DFT code (510 atoms): 31 s on one H200.", "HSE06 relaxation in our DFT code, 3 runs (509 atoms): 39 to 66 s each on one H100."]}